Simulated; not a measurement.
{"property": "adsorption energy", "adsorbate": "C6H6", "adsorbate_name": "benzene", "adsorbate_formula": "C6H6", "surface": "bare Mo(110)", "series": ["Adsorption of substituted benzenes on bare Mo(110), changing the substituent", "Adsorption of aromatic rings on bare Mo(110), changing the ring", "Adsorption of C6H6 on the close-packed faces of bare metals, changing the metal", "Adsorption of C6H6 on the metals, nitrides and oxides that meet in selective deposition, changing the surface"], "definition": "The energy of the slab with one adsorbate, less those of the relaxed clean slab and the free adsorbate, so that a negative one means binding. It has no zero-point, thermal or spin–orbit term.", "method": "Plane-wave PAW DFT, with a dipole correction and Gaussian smearing of 0.2 eV, extrapolated to none. r²SCAN+rVV10 relaxed the slabs at a cutoff of 570 eV with a Γ-centred 3×3 mesh. rev-vdW-DF2 and vdW-DF2 each relaxed the lowest structure and its references again, with no search of its own (so a looser form may be lower in it) and with the slab scaled to its own lattice, at 510 eV (570 for vdW-DF2). The free adsorbate is in a box, at Γ with 0.01 eV of smearing, relaxed from a conformer that the learned potential OrbMol chose. The DFT code's cutoffs are the middle of a smooth edge, and its single points have its search for lower electronic states. The slab's runs have no spin.", "slab": "The slab was cut from the bulk crystal, with 4 atomic layers. The lowest 2 are held at the bulk's places. Its cell has 64 Mo, and one adsorbate on one side, which is 0.89 per nm².", "search": "The learned potential PET-MAD with D3 and another learned potential proposed poses from 240 starts and 62 further moves. DFT took a few steps in 8 trials, and went on to relax 2. The search was for the whole molecule, and didn't look for its reactions, whose products may lie much lower. Starts were put in contact, so a barrier may lie between the gas and a structure here.", "known_errors": "Against 16 measured energies of NH₃ and small organic molecules on Cu, Ag, Au and Pt, r²SCAN+rVV10 failed our check. It missed them by 0.22 eV on average (31% of their mean), always binding too strongly, and changes between like cases by 0.22 eV (42%). The other methods' errors in the energies were 11% in rev-vdW-DF2, 34% in vdW-DF2 and 55% in RPBE (4 cases). Against the RPA on its own structures, on Cu, Ru, Mo and TiN, r²SCAN+rVV10 bound molecules more strongly by 0.42 eV on average (44%, in 38 cases), and atoms and radicals by 0.45 eV (12%, in 17). rev-vdW-DF2 did so by 21% and 13%. In 70 random cases, two searches that were at least as thorough as this one differed by over 0.05 eV in five (by up to 1.2 eV, or about 50%), and in a sixth only one of them found a minimum with the molecule whole. So a lower structure is missed in a few per cent or more. In 25 cases, 1.3 to 2 times the area moved the energy by 0.02 eV on average (1%), and 0.19 at most. On ten metallic faces two more held layers moved CO's and O's energies by 0.06 eV on average (2%), and by 0.13 at most.", "adsorption_energy_eV": {"r²SCAN+rVV10": -2.8, "rev-vdW-DF2": -2.52, "vdW-DF2": -0.87}, "agreement": "The 3 functionals agree on the sign. They span 1.93 eV, or 69% of r²SCAN+rVV10's value.", "log10_of_the_desorption_rate_per_s": {"about": "Only an estimate, which takes the binding energy for the barrier. Its prefactor of 1e16 per second is assumed, and could be off by two or three powers of ten. Each 0.1 eV of error in the energy is about another, and r²SCAN+rVV10 mostly binds too strongly, so the true rate is probably higher, and may lie outside the range. A reaction may come first.", "150 °C": {"r²SCAN+rVV10": -17, "range_over_the_functionals": [-17, 6]}, "300 °C": {"r²SCAN+rVV10": -9, "range_over_the_functionals": [-9, 8]}}, "in_r²SCAN+rVV10": {"geometry": {"about": "A bond here is a distance within 0.4 Å of the sum of two covalent radii, or 0.3 Å with H.", "binding": "6 of its C are each bonded to 1 Mo of the surface.", "bonds_to_the_surface": {"adsorbate C (which had bonds to 2 C and 1 H) to surface Mo": {"ang": [2.19, 2.21, 2.21, 2.47, 2.55, 2.55], "bond_index_ICOBI": [0.47, 0.42, 0.42, 0.24, 0.19, 0.19]}}, "height_of_its_lowest_C_over_the_outermost_Mo_ang": 1.99, "its_most_changed_bonds_free_and_adsorbed_ang": {"C–C": [[1.39, 1.457], [1.39, 1.456], [1.39, 1.449], [1.39, 1.449]], "C–H": [[1.083, 1.107], [1.083, 1.089], [1.083, 1.089], [1.083, 1.084]]}, "largest_move_in_the_slab_but_for_H_ang": {"Mo": 0.15}, "shortest_distance_to_its_periodic_images_ang": 6.64}, "parts_of_the_energy_eV": {"straining_the_slab": 0.24, "straining_the_adsorbate": 1.45, "joining_the_two_in_those_shapes": -4.49}, "rVV10's_term_within_the_whole_eV": -0.65, "bader_charges_e": {"net_on_the_adsorbate's_atoms": -0.97, "at_its_closest_bonds_before_and_after": {"adsorbate C (which had bonds to 2 C and 1 H)": [-0.01, -0.2], "surface Mo": [-0.07, 0.29]}}, "dipole_of_the_free_adsorbate_debye": 0.0, "work_function_clean_and_covered_eV": [4.74, 4.01], "d_band_centre_of_the_clean_site_from_the_fermi_level_eV": {"Mo": -0.22}, "structure": {"about": "In Å, from the slab's nearest atom, with z along the outward normal.", "cell_ang": [[10.891, 0.0, 0.0], [-3.63, 10.268, 0.0], [0.0, 0.0, 28.0]], "adsorbate": ["C 1.52 0.45 2.12", "C 2.69 -0.36 2.12", "C 2.53 -1.79 1.86", "C 1.24 -2.42 2.12", "C 0.08 -1.58 2.12", "C 0.20 -0.14 2.18", "H 1.61 1.48 2.45", "H 3.61 0.01 2.57", "H 3.41 -2.41 2.11", "H 1.20 -3.40 2.57", "H -0.86 -2.02 2.45", "H -0.60 0.42 2.65"], "nearest_atoms_of_the_slab": ["Mo 0.00 0.00 0.00", "Mo 0.94 -2.58 -0.07", "Mo 2.74 -0.02 -0.07", "Mo 3.72 -2.63 -0.13", "Mo -1.80 -2.58 -0.15", "Mo 1.83 2.55 -0.15", "Mo 5.49 -0.02 -0.15", "Mo 1.85 -5.17 -0.15", "Mo -2.72 -0.01 -0.16", "Mo -0.89 2.57 -0.16", "Mo 4.57 -5.15 -0.14", "Mo 6.38 -2.59 -0.14", "Mo 4.58 2.54 -0.16", "Mo -0.87 -5.16 -0.16"]}}, "as_the_other_functionals_relaxed_it": {"rev-vdW-DF2": {"lattice_longer_by_percent": 0.1, "bond_from_its_C_to_Mo_ang": 2.21}, "vdW-DF2": {"lattice_longer_by_percent": 2.7, "binding": "4 of its C are each bonded to 1 Mo of the surface.", "bond_from_its_C_to_Mo_ang": 2.35}}, "orbital_levels_from_the_vacuum_eV": {"about": "An empty level within 1.2 eV of the vacuum is left out.", "r²SCAN+rVV10": {"free_adsorbate": {"highest_filled": -6.51}}}, "runs_below": "They are those on the slab with its adsorbate, and any that ran out of memory. The references' had like inputs, and are left out with their warnings. The first steps were stopped after six on purpose, which the DFT code can call a failure.", "run_times": ["relaxations with a learned potential, and not DFT (76 atoms): 26 s on one shared H100.", "search for poses with the learned potential PET-MAD-S 1.6.0 and D3 (76 atoms): 1,024 s on 16 vCPUs (AMD EPYC).", "r²SCAN+rVV10 first steps from several poses in the DFT code, 2 runs (76 atoms): 1,305 to 1,358 s each on 8 vCPUs (AMD EPYC).", "r²SCAN+rVV10 relaxation (76 atoms): 555 s on 8 vCPUs (AMD EPYC).", "run in the DFT code that needed more memory, 2 runs: 310 to 378 s each on 8 vCPUs (AMD EPYC).", "r²SCAN+rVV10 single point (76 atoms): 301 s on 16 vCPUs (AMD EPYC).", "rev-vdW-DF2 relaxation (76 atoms): 341 s on 8 vCPUs (AMD EPYC).", "rev-vdW-DF2 single point (76 atoms): 117 s on 8 vCPUs (AMD EPYC).", "vdW-DF2 relaxation (76 atoms): 492 s on 8 vCPUs (AMD EPYC).", "vdW-DF2 single point (76 atoms): 67 s on 16 vCPUs (AMD EPYC)."]}